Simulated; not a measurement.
{"material": "Im-3m Cr(100) on P-3m1 Co₂AlSi₂(01-11)", "family": "joints between two conductors", "design": {"substrate": "Co2AlSi2", "film": "Cr", "fit": 1}, "method": "One abrupt interface between two stoichiometric slabs in vacuum, at 0 K, with the film strained to the substrate. Indices are on the axes of each space group's standard setting. Each crystal was relaxed beforehand in r²SCAN+rVV10 in VASP. The learned potential PET-MAD ranked its faces and endings, and with D3 chose the arrangement, and but for magnetic metals and some other magnets set the film's thinning and inner displacements and each slab's far face, which DFT holds as they are. r²SCAN+rVV10 in our DFT code (PAW, 480 eV, dipole correction) relaxed up to 6 Å on each side of the interface, and the same atoms of each slab alone, for up to three pairs of endings. The values are those of the pair with the highest work of separation less the cost of its two cuts, which is the potential's less what the bare slabs gain in DFT.", "check_against_measurements": {"summary": "The works were compared with published values for 30 pairs. The 6 pairs of solid elements, whose values rest on estimated surface energies, were 0.27 J/m² off (root mean square), but the 24 of a metal on a carbide, nitride or boride, mostly measured as liquid drops and then raised by 28% (the median by which the solid metals' calculated surface energies exceed their liquids' measured surface tensions), were 1.3 J/m² too high on average, and their differences hardly beat predicting none (1.15 against 1.26 J/m²). The work functions of 41 faces, nearly all of elements, were 0.31 eV off, and 0.11 eV too low on average. Works between other compounds, and the distance, are unchecked. About a fifth of the library was added after this comparison: most of its magnets, ordered alloys and semimetals, every crystal of over 24 atoms, and those with Pr, Nd or a noble gas.", "properties": {"work of separation": {"bar": "missed, with an error in a change of 1.18 J/m², against a bar of 0.45 and 1.44 for predicting no change", "least_change_taken_as_resolved": "1.45 J/m²"}, "contact potential": {"bar": "missed, with an error in a change of 0.41 eV, against a bar of 0.30 and 0.82 for predicting no change", "least_change_taken_as_resolved": "0.45 eV"}}}, "warnings": ["r²SCAN makes chromium's moments several times too large, and its real order is a spin-density wave, so these values needn't be real chromium's.", "Chromium's calculated lattice constant is 2.3% over the measured one, so the strains aren't real chromium's.", "Nothing tests how far the two crystals would react in time, or whether this interface could be grown. Other faces, endings or oxygen contents can give very different values."], "substrate": {"formula": "Co2AlSi2", "space_group": "P-3m1", "lattice_lengths_A": [3.884, 3.884, 4.58], "face": "(01-11)", "cells_in_the_ending": 1, "outer_planes_before_relaxing": "Si, Co at 0.4 Å, Al at 0.9 Å, Co at 1.3 Å", "on_the_relaxed_bare_face": "each element's outermost atom lies at a depth of 0.0 Å for Si, 0.2 Å for Co and 0.2 Å for Al", "bare_work_function_eV": 4.7}, "film": {"formula": "Cr", "space_group": "Im-3m", "lattice_lengths_A": [2.951, 2.951, 2.951], "face": "(100)", "cells_in_the_ending": 1, "outer_planes_before_relaxing": "Cr, Cr at 1.5 Å, Cr at 3.0 Å", "space_group_note": "The group is that without the spins. The cell was relaxed in a magnetic order of lower symmetry.", "note": "The lattice lengths are the unstrained crystal's, and the bare levels the strained film's.", "bare_work_function_eV": 3.83}, "fit": "8 cells of Cr(100) on 3 of Co₂AlSi₂(01-11), with [01-1] along [10-1-1], in 66.2 Å² and 139 atoms; the film is strained by −1.3% and −3.7% in the plane and +2.7% along its normal", "values": {"work_of_separation_J_per_m2": 3.14, "shortest_distance_across_A": 2.31, "contact_potential_eV": -0.87}, "standard_errors": {}, "definitions": {"work_of_separation_J_per_m2": "The energy to part the interface into two relaxed slabs, with the film still strained.", "shortest_distance_across_A": "The shortest distance between an atom of the substrate and one of the film.", "contact_potential_eV": "The film's work function less the substrate's, on the bare faces that join."}, "search": ["the learned potential PET-MAD, with D3's dispersion, relaxed 32 placings, and has a work of separation of 3.97 J/m² for this one", "Co₂AlSi₂ ends, before relaxing and in one cell of its face, in Si, Co at 0.4 Å, Al at 0.9 Å, Co at 1.3 Å", "Cr ends, before relaxing and in one cell of its face, in Cr, Cr at 1.5 Å, Cr at 3.0 Å", "the potential has no spin, and was given V in place of Cr", "in the search, magnetic Cr kept its bulk's structure throughout"], "other_endings": [], "bonding": "shortest distance across 2.31 Å (Cr–Co, the film's atom first); contacts within 1.17 times their covalent radii and 0.7 Å of both atoms' shortest: Cr–Co 12.1 per nm² at 2.31–3.00 Å, Cr–Si 12.1 per nm² at 2.45–2.65 Å, Cr–Al 12.1 per nm² at 2.70–2.82 Å", "magnetism": ["bulk Cr is antiferromagnetic, with 2.7 µB on Cr, which came lowest from 3 collinear starts in VASP's r²SCAN before it was relaxed, by 293 meV for each magnetic atom; longer and non-collinear orders weren't tried, and the real crystal's may differ", "in our DFT code's spheres, which differ from VASP's, its magnetic atoms nearest the interface have 2.4 to 3.0 µB on Cr, against 3.2 µB on Cr at the bare face; inside the slab they have 2.4 µB on Cr", "Cr's cells are counted as magnetic ones, and its slab's moments needn't cancel", "with spins started as in the bulk, the joined cell has −3.1 µB, and its parts 0.0"], "moments_of_the_structures_atoms_bohr_magnetons": [0.0, 0.0, -0.0, 0.0, -0.0, 0.0, -0.01, 0.0, -0.01, -0.0, -0.0, 0.01, -0.0, 0.02, 0.0, -0.0, 0.06, -0.0, -0.02, 0.01, -0.0, 0.26, -0.03, 0.06, -0.03, 0.0, 0.0, -0.0, -0.0, -0.0, 0.0, -0.01, 0.0, -0.01, -0.0, -0.0, 0.01, -0.0, 0.02, -0.0, -0.0, -0.0, -0.0, 0.08, 0.0, -0.0, 0.24, -0.02, 0.2, -0.04, -0.0, 0.0, -0.0, -0.0, -0.0, 0.0, -0.02, 0.0, -0.01, -0.0, -0.0, -0.0, -0.0, 0.01, 0.0, -0.0, 0.05, -0.0, -0.02, 0.01, -0.0, -0.09, -0.02, 0.02, -0.05, -3.24, 2.59, -2.4, 2.37, -2.32, 2.33, -2.36, 2.77, -3.24, 2.59, -2.39, 2.38, -2.28, 2.37, -2.3, 2.46, -3.24, 2.59, -2.41, 2.38, -2.31, 2.36, -2.37, 2.44, -3.24, 2.59, -2.41, 2.37, -2.31, 2.34, -2.41, 2.56, -3.24, 2.59, -2.42, 2.37, -2.34, 2.33, -2.46, 3.05, -3.24, 2.59, -2.4, 2.37, -2.32, 2.33, -2.35, 3.03, -3.23, 2.59, -2.39, 2.37, -2.29, 2.33, -2.23, 2.76, -3.24, 2.59, -2.4, 2.37, -2.31, 2.34, -2.35, 2.55], "structure": {"cell_A": [[5.826, 5.683, 0.0], [-5.826, 5.683, 0.0], [0.0, 0.0, 38.4]], "symbols": "Si Co Al Co Si Si Co Al Co Si Si Co Al Co Si Si Co Al Co Si Si Co Al Co Si Si Co Al Co Si Si Co Al Co Si Si Co Al Co Si Si Co Al Co Si Si Co Al Co Si Si Co Al Co Si Si Co Al Co Si Si Co Al Co Si Si Co Al Co Si Si Co Al Co Si Cr Cr Cr Cr Cr Cr Cr Cr Cr Cr Cr Cr Cr Cr Cr Cr Cr Cr Cr Cr Cr Cr Cr Cr Cr Cr Cr Cr Cr Cr Cr Cr Cr Cr Cr Cr Cr Cr Cr Cr Cr Cr Cr Cr Cr Cr Cr Cr Cr Cr Cr Cr Cr Cr Cr Cr Cr Cr Cr Cr Cr Cr Cr Cr", "substrate_atoms": 75, "positions_from_the_learned_potential_A": [[-0.0, 10.43, 6.96], [1.94, 9.24, 7.22], [-0.0, 7.86, 7.36], [1.94, 6.7, 8.06], [-3.89, 5.38, 8.47], [1.94, 8.59, 9.41], [-0.0, 7.25, 9.83], [1.94, 6.0, 10.29], [-3.88, 4.72, 10.77], [0.0, 9.06, 11.14], [-0.0, 6.59, 12.13], [0.0, 10.93, 12.53], [-3.88, 3.98, 12.99], [-0.0, 8.4, 13.46], [1.94, 7.05, 13.86], [-0.01, 10.28, 14.84], [1.95, 8.92, 15.21], [0.0, 7.67, 15.7], [1.96, 6.4, 16.18], [-3.87, 5.11, 16.46], [2.0, 8.29, 17.45], [-0.02, 6.93, 17.93], [-1.95, 5.95, 18.92], [-3.88, 4.43, 18.68], [0.14, 8.87, 18.96], [1.94, 4.75, 6.96], [-1.94, 9.24, 7.22], [1.94, 2.18, 7.36], [-1.94, 6.7, 8.06], [3.88, 5.38, 8.47], [-1.94, 8.59, 9.41], [-3.88, 7.25, 9.83], [-1.94, 6.0, 10.29], [3.88, 4.72, 10.77], [1.94, 3.37, 11.14], [-3.88, 6.59, 12.13], [1.94, 5.24, 12.53], [3.88, 3.98, 12.99], [1.94, 2.72, 13.46], [-1.94, 7.05, 13.86], [1.95, 4.6, 14.84], [-1.94, 8.94, 15.22], [1.94, 1.99, 15.7], [-1.94, 6.39, 16.17], [3.89, 5.07, 16.59], [-1.94, 8.27, 17.47], [-3.87, 6.93, 17.92], [0.02, 0.1, 18.55], [3.88, 4.33, 18.84], [1.82, 3.19, 18.94], [-1.94, 4.75, 6.96], [-0.0, 3.56, 7.22], [-1.94, 2.18, 7.36], [-0.0, 1.01, 8.06], [-0.0, 5.38, 8.47], [0.0, 2.9, 9.41], [3.88, 7.25, 9.83], [-0.0, 0.31, 10.29], [0.0, 4.72, 10.77], [-1.94, 3.37, 11.14], [3.88, 6.59, 12.13], [-1.94, 5.24, 12.53], [-0.0, 3.98, 12.99], [-1.94, 2.72, 13.46], [0.0, 1.37, 13.86], [-1.94, 4.59, 14.83], [-0.01, 3.23, 15.21], [-1.94, 1.95, 15.69], [-0.02, 0.72, 16.18], [-0.01, 5.11, 16.47], [-0.06, 2.61, 17.45], [3.88, 6.98, 18.03], [1.93, 5.77, 18.53], [-0.01, 4.43, 18.68], [-1.95, 3.24, 19.22], [0.94, 6.04, 31.44], [-0.51, 7.46, 29.92], [0.94, 6.04, 28.41], [-0.51, 7.46, 26.89], [0.94, 6.04, 25.38], [-0.51, 7.46, 23.86], [0.94, 6.04, 22.34], [-0.51, 7.46, 20.83], [-1.97, 3.2, 31.44], [-3.43, 4.62, 29.92], [-1.97, 3.2, 28.41], [-3.43, 4.62, 26.89], [-1.97, 3.2, 25.38], [-3.43, 4.62, 23.86], [-1.97, 3.2, 22.34], [-3.43, 4.62, 20.83], [0.94, 3.2, 31.44], [-0.51, 4.62, 29.92], [0.94, 3.2, 28.41], [-0.51, 4.62, 26.89], [0.94, 3.2, 25.38], [-0.51, 4.62, 23.86], [0.94, 3.2, 22.34], [-0.51, 4.62, 20.83], [-1.97, 8.88, 31.44], [2.4, 4.62, 29.92], [-1.97, 8.88, 28.41], [2.4, 4.62, 26.89], [-1.97, 8.88, 25.38], [2.4, 4.62, 23.86], [-1.97, 8.88, 22.34], [2.4, 4.62, 20.83], [3.86, 6.04, 31.44], [2.4, 7.46, 29.92], [3.86, 6.04, 28.41], [2.4, 7.46, 26.89], [3.86, 6.04, 25.38], [2.4, 7.46, 23.86], [3.86, 6.04, 22.34], [2.4, 7.46, 20.83], [-4.88, 6.04, 31.44], [-0.51, 1.78, 29.92], [-4.88, 6.04, 28.41], [-0.51, 1.78, 26.89], [-4.88, 6.04, 25.38], [-0.51, 1.78, 23.86], [-4.88, 6.04, 22.34], [-0.51, 1.78, 20.83], [-1.97, 6.04, 31.44], [-3.43, 7.46, 29.92], [-1.97, 6.04, 28.41], [-3.43, 7.46, 26.89], [-1.97, 6.04, 25.38], [-3.43, 7.46, 23.86], [-1.97, 6.04, 22.34], [-3.43, 7.46, 20.83], [0.94, 8.88, 31.44], [-0.51, 10.3, 29.92], [0.94, 8.88, 28.41], [-0.51, 10.3, 26.89], [0.94, 8.88, 25.38], [-0.51, 10.3, 23.86], [0.94, 8.88, 22.34], [-0.51, 10.3, 20.83]], "relaxed_positions_A": [[-0.0, 10.43, 6.96], [1.94, 9.24, 7.22], [-0.0, 7.86, 7.36], [1.94, 6.7, 8.06], [-3.89, 5.38, 8.47], [1.94, 8.59, 9.41], [-0.0, 7.25, 9.83], [1.94, 6.0, 10.29], [-3.88, 4.72, 10.77], [0.0, 9.06, 11.14], [0.0, 6.59, 12.13], [0.0, 10.93, 12.53], [-3.88, 3.98, 12.99], [0.0, 8.4, 13.46], [1.94, 7.05, 13.86], [-0.01, 10.29, 14.84], [1.95, 8.93, 15.22], [-0.0, 7.67, 15.71], [1.96, 6.42, 16.19], [-3.9, 5.11, 16.47], [1.97, 8.27, 17.48], [-0.03, 6.93, 17.98], [-1.94, 5.9, 18.94], [-3.85, 4.43, 18.66], [0.13, 8.9, 18.99], [1.94, 4.75, 6.96], [-1.94, 9.24, 7.22], [1.94, 2.18, 7.36], [-1.94, 6.7, 8.06], [3.88, 5.38, 8.47], [-1.94, 8.59, 9.41], [-3.88, 7.25, 9.83], [-1.94, 6.0, 10.29], [3.88, 4.72, 10.77], [1.94, 3.37, 11.14], [-3.88, 6.59, 12.13], [1.94, 5.24, 12.53], [3.88, 3.98, 12.99], [1.94, 2.72, 13.46], [-1.94, 7.05, 13.86], [1.95, 4.6, 14.85], [-1.94, 8.95, 15.24], [1.94, 1.99, 15.71], [-1.94, 6.39, 16.21], [3.89, 5.08, 16.61], [-1.94, 8.28, 17.5], [-3.85, 6.92, 17.96], [0.02, 0.05, 18.54], [3.89, 4.35, 18.86], [1.84, 3.21, 18.96], [-1.94, 4.75, 6.96], [-0.0, 3.56, 7.22], [-1.94, 2.18, 7.36], [-0.0, 1.01, 8.06], [-0.0, 5.38, 8.47], [0.0, 2.9, 9.41], [3.88, 7.25, 9.83], [-0.0, 0.31, 10.29], [0.0, 4.72, 10.77], [-1.94, 3.37, 11.14], [3.88, 6.59, 12.13], [-1.94, 5.24, 12.53], [0.0, 3.98, 12.99], [-1.94, 2.72, 13.46], [0.0, 1.37, 13.86], [-1.94, 4.6, 14.83], [-0.01, 3.25, 15.22], [-1.94, 1.96, 15.7], [-0.02, 0.73, 16.2], [0.01, 5.11, 16.49], [-0.03, 2.59, 17.48], [3.88, 6.97, 18.07], [1.93, 5.72, 18.52], [-0.03, 4.43, 18.69], [-1.95, 3.27, 19.18], [0.94, 5.99, 31.32], [-0.52, 7.41, 29.8], [0.94, 5.99, 28.29], [-0.52, 7.41, 26.77], [0.94, 5.99, 25.3], [-0.52, 7.41, 23.8], [0.95, 6.0, 22.33], [-0.49, 7.35, 20.79], [-1.97, 3.15, 31.32], [-3.43, 4.57, 29.8], [-1.97, 3.15, 28.29], [-3.43, 4.57, 26.77], [-1.97, 3.15, 25.28], [-3.43, 4.57, 23.82], [-1.97, 3.14, 22.26], [-3.44, 4.58, 20.93], [0.94, 3.15, 31.32], [-0.52, 4.57, 29.8], [0.94, 3.15, 28.29], [-0.52, 4.57, 26.77], [0.94, 3.15, 25.29], [-0.52, 4.57, 23.82], [0.95, 3.14, 22.31], [-0.51, 4.59, 20.94], [-1.97, 8.83, 31.32], [2.4, 4.57, 29.8], [-1.97, 8.83, 28.29], [2.4, 4.57, 26.77], [-1.97, 8.83, 25.3], [2.39, 4.57, 23.82], [-1.97, 8.82, 22.31], [2.4, 4.58, 20.92], [3.85, 5.99, 31.32], [2.4, 7.41, 29.8], [3.85, 5.99, 28.29], [2.4, 7.41, 26.77], [3.85, 5.99, 25.3], [2.4, 7.42, 23.79], [3.85, 6.0, 22.33], [2.41, 7.41, 20.65], [-4.89, 5.99, 31.32], [-0.52, 1.73, 29.8], [-4.89, 5.99, 28.29], [-0.52, 1.73, 26.77], [-4.89, 5.99, 25.3], [-0.52, 1.73, 23.79], [-4.9, 6.0, 22.33], [-0.54, 1.72, 20.66], [-1.97, 5.99, 31.32], [-3.43, 7.41, 29.8], [-1.97, 5.99, 28.29], [-3.43, 7.41, 26.77], [-1.97, 5.99, 25.29], [-3.43, 7.41, 23.8], [-1.97, 5.99, 22.31], [-3.46, 7.34, 20.78], [0.94, 8.83, 31.32], [-0.52, 10.25, 29.8], [0.94, 8.83, 28.29], [-0.52, 10.25, 26.77], [0.94, 8.83, 25.29], [-0.52, 10.25, 23.82], [0.93, 8.82, 22.3], [-0.53, 10.27, 20.93]], "largest_force_eV_per_A": 0.036}, "run_times": ["structure search with the learned potential PET-MAD and D3 (139 atoms): 122 s on 16 vCPUs (Intel Xeon).", "r²SCAN+rVV10 relaxation of a slab in our DFT code, 3 runs (64 to 139 atoms): 34 to 1,109 s each on 16 vCPUs (AMD EPYC).", "r²SCAN+rVV10 single point of a slab in our DFT code (139 atoms): 686 s on 60 vCPUs (AMD EPYC).", "r²SCAN+rVV10 single point of a slab in our DFT code, 2 runs (64 to 75 atoms): 28 to 33 s each on 16 vCPUs (AMD EPYC)."]}